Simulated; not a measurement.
{"formula": "KTiSnCl6", "space_group": "C2/c", "property": "refractive index and optical absorption", "method": {"name": "r²SCAN+U+rVV10 by independent particles, moved to HSE06's gap, without excitons, local fields, phonons or spin–orbit coupling", "program": "dft", "known_error": "We have no test on magnets, and in our tests on 54 other crystals with direct gaps over 1.2 eV, it missed the refractive index measured below the gap by 3% on average."}, "notes": ["In a magnet one shift for all transitions is crude, and those within an ion's own shell, which colour many such crystals, are missing.", "The onsets share the error of HSE06's gap. In our tests on 44 magnetic insulators of 3d metals, HSE06 missed the measured gap, mostly an edge of absorption, by 0.7 eV on average, and was usually too wide.", "Coordinates of k are in the reciprocal axes of the conventional cell.", "The remaining notes are on the crystal's structure and ground state.", "In our tests on five chlorides and bromides, the gap in r²SCAN with a U was up to 1.5 eV too narrow.", "r²SCAN+U+rVV10 can choose the wrong magnetic order, or give one to a crystal that really has none.", "A U can give moments to a compound with one d electron that really has none, as it does the metal SrVO₃, and VO₂, whose ions really pair.", "With a U, an order of the d orbitals can distort a crystal far more than it really does."], "caution": "Some of these results are doubtful; see the notes after them.", "structure": {"cell": {"a": 6.847, "b": 12.2, "c": 12.532, "beta": 90.35}, "sites": [["K", "4a", 0, 0, 0], ["Ti", "4e", 0, 0.3318, 0.25], ["Sn", "4e", 0, 0.6651, 0.25], ["Cl", "8f", 0.1294, 0.473, 0.1344], ["Cl", "8f", 0.1488, 0.1945, 0.1346], ["Cl", "8f", 0.2003, 0.1756, 0.6392]], "relaxed_in": "r²SCAN+U+rVV10 (U = 1.4 eV on Ti)", "starting_structure": "a calculated one from the Alexandria database"}, "values": {"refractive_index_at_long_wavelengths": 1.87, "electronic_permittivity": 3.5, "refractive_index_at_589_nm": 1.96, "refractive_index_at_589_nm_by_polarisation": {"along c": 1.84, "along a": 1.97, "along b": 2.05}, "birefringence_at_long_wavelengths": 0.139, "birefringence_at_589_nm": 0.212, "abbe_number": null, "onset_of_direct_absorption_at_1_per_μm_eV": 2.58, "onset_above_band_gap_eV": 0.07, "onset_of_direct_absorption_at_10_per_μm_eV": 3.42, "direct_absorption_at_589_nm_per_μm": 0, "efficiency_of_an_ideal_solar_cell_0.5_μm_thick_by_direct_absorption_percent": 7.1}, "ground_state": {"method": "r²SCAN+U+rVV10", "program": "dft", "energy_above_hull_meV_per_atom": 34, "magnetic_order": "ferromagnetic", "kind_of_order_is_decided_in_this_method": false}, "notes_on_the_results": {"notes": ["Every transition is moved up by 0.93 eV, which makes the least direct gap 2.58 eV, as in HSE06. The band gap in HSE06 is 2.51 eV, and without phonons nothing is absorbed between the two.", "The transition across r²SCAN+U+rVV10's least direct gap, at the zone-boundary point k = (0.5, 0.5, −0.5), is weak: its Kane energy 2|p|²/m is 0.10 eV, as a mean over polarisations. Several states lie at each end, and the Kane energy is summed over those at one end. The first transition at that point whose mean Kane energy is 1 eV or more lies 2.53 eV higher.", "Some polarisation reaches 1 per μm at 2.58 eV, but from 3.01 to 3.28 eV none does, and only at 4.07 eV do they all. The first polarisation lies along b and the last at 5° from c, 90° apart. In between, the strongest absorption falls back to 0.00 per μm, at 3.22 eV.", "Up to 10 eV, the mean ε₂, smoothed by 0.1 eV, has peaks of 1.3 at 3.5 eV, 1.8 at 4.0 eV, 4.2 at 6.1 eV and 5.4 at 7.5 eV.", "The mean index rises by 0.2231 from 656 to 486 nm, for an Abbe number of 4.3, which doesn't count, since the crystal absorbs at or near those wavelengths.", "Sunlight (AM1.5G) offers 6.1 mA/cm² above the band gap of 2.51 eV, of which a film 500 nm thick on a mirror, with no reflection at its front, absorbs 3.5 by direct transitions. With only the radiative loss of a perfect absorber with that gap, a film's efficiency would be 7.1%.", "A weaker band lies below the main absorption, and the onset at 1 per μm may be either's.", "The remaining notes are on the crystal's structure and ground state.", "The crystal's relaxation began in space group P-31c with 18 atoms in the primitive cell, and didn't keep that symmetry.", "The magnetic order is undecided, since the lowest states are too close to rank with confidence."]}, "run_times": {"this_property": ["HSE06 single point with band energies (18 atoms, 18 k-points, bands at 5 k-points, spin-polarised): 65 s on 16 vCPUs (Intel Xeon).", "r²SCAN+U+rVV10 single point with independent-particle optics (18 atoms, 75 k-points, 181 bands, k·p interpolation between the k-points, spin-polarised): 1.9 min on 16 vCPUs (Intel Xeon).", "r²SCAN+U+rVV10 single point with independent-particle optics (18 atoms, 75 k-points, 1 k-point for the optics, 44 empty bands, spin-polarised): 88 s on 16 vCPUs (Intel Xeon).", "Together these used 71 vCPU-minutes."]}}